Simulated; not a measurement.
{"formula": "Fe3Co2Ni3", "space_group": "Immm", "property": "electric field gradients and quadrupole couplings", "method": {"name": "r²SCAN", "program": "our DFT code", "known_error": "In our tests on 74 crystals, none a known magnet or with a U, 83 quadrupole couplings lay typically 10% from the measured ones, but small ones can be far off, and in four salts with nearly degenerate d orbitals Fe's Mössbauer splittings were mostly 1.6 to 3 times too large."}, "notes": ["The gradients are for atoms at rest. Vzz is the tensor's principal value of largest size. A coupling is the size of eQVzz/h, for the isotope's tabulated quadrupole moment Q (Stone, IAEA, INDC(NDS)-0833, 2021). A site's number counts its element's sites in the structure's order.", "The gradients are those of the magnetic state, whose order, uneven filling of the orbitals or slight distortion can give a site a gradient or an asymmetry that the structure's symmetry forbids. Where it makes a site's atoms differ, the largest is given. An NQR line leaves out the hyperfine field of that order, which would split it.", "The remaining notes are on the crystal's structure and ground state.", "r²SCAN puts the magnetic metals Cr, Fe and Co too low in energy beside many of their compounds, so one that has been made can seem unstable, most of all where that element is among its competing phases.", "r²SCAN can give a metal moments that are too large, or that the real one lacks, and can choose the wrong order."], "caution": "Some of these results are doubtful; see the notes after them.", "structure": {"cell": {"a": 3.489, "b": 3.56, "c": 14.267}, "sites": [["Fe", "2a", 0, 0, 0], ["Fe", "4j", 0.5, 0, 0.1262], ["Co", "4i", 0, 0, 0.248], ["Ni", "2c", 0.5, 0.5, 0], ["Ni", "4j", 0.5, 0, 0.3738]], "relaxed_in": "r²SCAN", "starting_structure": "a calculated one from the Alexandria database"}, "values": {"sites": {"Fe1": {"Vzz_1e21_V_per_m2": 4.25, "asymmetry": 0.09}, "Fe2": {"Vzz_1e21_V_per_m2": 2.72, "asymmetry": 0.67}, "Co": {"Vzz_1e21_V_per_m2": 1.01, "asymmetry": 0.88, "Vzz_axis": "along a", "isotope": "59Co", "quadrupole_coupling_size_MHz": 10.3, "highest_NQR_line_MHz": 2.02}, "Ni1": {"Vzz_1e21_V_per_m2": -0.7, "asymmetry": 0.73, "isotope": "61Ni", "quadrupole_coupling_size_MHz": 2.73, "highest_NQR_line_MHz": 1.48}, "Ni2": {"Vzz_1e21_V_per_m2": 1.27, "asymmetry": 0.88, "isotope": "61Ni", "quadrupole_coupling_size_MHz": 4.99, "highest_NQR_line_MHz": 2.8}}}, "ground_state": {"method": "r²SCAN", "program": "our DFT code", "energy_above_hull_meV_per_atom": 116, "magnetic_order": "ferromagnetic"}, "notes_on_the_results": {"notes": ["By Löwdin's projections, Co's d orbitals hold 7.77 electrons, and dxy + dx²−y² − (dxz + dyz)/2 − dz² is +0.04, with z along the axis of Vzz. These counts move charge from anions to cations, so they compare only between sites with like neighbours, and to about 0.03 electron. A positive imbalance makes Vzz more positive, but uneven p orbitals, which aren't counted, often outweigh it.", "The gradient at Ni1 and Ni2 is less sure than the known error says. In our repeats of gradients over 0.3 × 10²¹ V/m² that passed our other checks, our DFT code's and VASP's sizes differed by over a quarter at 17 of 48 sites of Ni and 12 of 44 of Ir, against 4% of all others.", "At Fe1, Fe2, Ni1 and Ni2, a coarser mesh of k-points may change the gradient by up to a quarter, or by 0.04 × 10²¹ V/m² where it is small.", "Where the asymmetry is near 1, Vzz's sign and axis say little."]}, "run_times": {"this_property": ["Our DFT code, r²SCAN single point with electric field gradients, 2 runs (8 atoms, spin-polarised): 71 s (1,944 k-points) and 2.2 min (4,608 k-points) on 16 vCPUs (AMD EPYC).", "Our DFT code, r²SCAN single point (8 atoms, 1,125 k-points, spin-polarised): 37 s on 16 vCPUs (AMD EPYC).", "Together these used 64 vCPU-minutes."]}}